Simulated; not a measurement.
{"formula": "Sc(BF4)3", "space_group": "P6_3/m", "property": "effective masses", "method": {"name": "r²SCAN without spin–orbit coupling or phonons, as the bare bands' conductivity masses, averaged over each edge's carriers at 300 K", "program": "The DFT code and BoltzTraP2 26.3.1"}, "notes": ["A carrier's mass is the harmonic mean over directions.", "The distance to the next band is the least at one k-point, among the states within 0.1 eV of the edge.", "Values are capped at 50 mₑ. A heavier mass is only rough, and the interpolation's noise can make it far too light.", "Coordinates of k are in the reciprocal axes of the conventional cell.", "The remaining notes are on the crystal's structure and ground state.", "The gap of a halide in r²SCAN is typically 25 to 35% too narrow, by our tests."], "caution": "Some of these results are doubtful; see the notes after them.", "values": {"electron_mass_mₑ": 12, "electron_masses_by_direction_mₑ": {"in the ab plane": 46, "along c": 4.9}, "electron_density_of_states_mass_mₑ": 17, "effective_density_of_conduction_states_at_300_K_per_cm3": 1.7e+21, "conduction_bottom_at": "Γ", "distance_to_the_next_conduction_band_eV": 0.0, "hole_mass_mₑ": "over 50", "hole_masses_by_direction_mₑ": {"in the ab plane": "over 50", "along c": 44}, "hole_density_of_states_mass_mₑ": 49, "effective_density_of_valence_states_at_300_K_per_cm3": 8.6e+21, "valence_top_at": "near k = (0.07, 0.33, 0.33)", "distance_to_the_next_valence_band_eV": 0.0}, "structure": {"cell": {"a": 8.868, "c": 5.21}, "sites": [["Sc", "2c", "1/3", "2/3", 0.25], ["B", "6h", 0.3902, 0.095, 0.25], ["F", "6h", 0.0274, 0.4731, 0.25], ["F", "6h", 0.2194, 0.0291, 0.25], ["F", "12i", 0.2083, 0.7382, 0.5301]], "relaxed_in": "r²SCAN", "starting_structure": "a calculated one from the Alexandria database"}, "ground_state": {"method": "r²SCAN", "program": "dft", "energy_above_hull_meV_per_atom": 3, "magnetic_order": "none"}, "notes_on_the_results": {"notes": ["Two bands meet at the conduction bottom, to within 5 meV.", "Holes, whose edge lies at a point near k = (0.07, 0.33, 0.33): 93 mₑ in the ab plane and 44.1 along c, with a harmonic mean of 68. Their density-of-states mass, with all bands and valleys, is 48.9 mₑ. At the edge's own wavevector, the next band lies 0.02 eV lower. Among the states within 0.1 eV of the edge, that vertical distance falls to zero."], "on_the_method": {"known_error": "We have no test on bands as narrow as its electrons' and holes', whose masses depend strongly on the functional, and whose real carriers often hop as small polarons."}}, "run_times": {"this_property": ["r²SCAN single point with band energies, 4 runs (32 atoms, 45 k-points): from 8 s (bands at 25 k-points) to 38 s (bands at 320 k-points) on 16 vCPUs (AMD EPYC), summing to 1.7 min.", "r²SCAN single point with band energies (32 atoms, 45 k-points, bands at 1 k-point): 12 s on 4 vCPUs (AMD EPYC).", "BoltzTraP2, band interpolation and Boltzmann transport (32 atoms, 19 bands, 122 irreducible k-points): 8 s on 4 vCPUs (AMD EPYC).", "Together these used 29 vCPU-minutes."]}}